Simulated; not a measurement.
{"formula": "PtGeF6", "space_group": "C2/m", "property": "infrared spectrum", "method": {"name": "r²SCAN+rVV10, from the harmonic vibrations at Γ and the Born charges, with the response to a field in r²SCAN", "program": "dft", "known_error": "In our tests of r²SCAN on 200 measured infrared and Raman lines of 41 crystals, half of the frequencies were within 1.6% and nine in ten within 7%, soft ones worst, but no intensity was compared with a measurement."}, "notes": ["By symmetry, the optical modes are 5Ag + 4Bg, seen in Raman spectra alone; and 5Au + 7Bu, seen in infrared spectra alone.", "Only a few kinds of bond are examined in naming a mode's motion, so it may also stretch others.", "The lines are at their harmonic, transverse frequencies. Stability away from Γ wasn't calculated. Intensities are areas, averaged over directions and for a mole of the formula as it's written. A relative one has the largest as 100, and is null where symmetry forbids the line. Brackets give the direction of the field that is absorbed. Only the main shares of the kinetic energy are given.", "The values leave out spin–orbit coupling.", "The remaining notes are on the crystal's structure and ground state.", "In our tests on compounds of Rh, Ir, Pd, Pt or Au with oxygen or a halogen, the gap in r²SCAN+rVV10 was typically 30 to 50% narrower than HSE06's, which may itself be too wide.", "With spin–orbit coupling a gap in r²SCAN+rVV10 is usually too narrow, so it needn't be nearer the real one than the gap without."], "structure": {"cell": {"a": 8.929, "b": 5.308, "c": 4.56, "beta": 109.4}, "sites": [["Pt", "2a", 0, 0, 0], ["Ge", "2d", 0, 0.5, 0.5], ["F", "4i", 0.335, 0, 0.6142], ["F", "8j", 0.0959, 0.2535, 0.7921]], "relaxed_in": "r²SCAN+rVV10", "starting_structure": "a calculated one from the Alexandria database"}, "values": {"infrared_active_lines": 12, "strongest_line_cm-1": 541, "its_intensity_km_per_mol": 571, "total_intensity_km_per_mol": 1981, "highest_polar_longitudinal_frequency_cm-1": 783, "lines": [{"frequency_cm-1": 71, "symmetry": "Bg", "relative_intensity": null, "raman_active": true, "kinetic_energy": "F 100%", "motion": "turns GeF₆ groups"}, {"frequency_cm-1": 136, "symmetry": "Bu (⊥ b)", "relative_intensity": 0, "raman_active": false, "kinetic_energy": "Pt 43%, Ge 29%, F 28%"}, {"frequency_cm-1": 168, "symmetry": "Ag", "relative_intensity": null, "raman_active": true, "kinetic_energy": "F 100%", "motion": "turns GeF₆ groups"}, {"frequency_cm-1": 177, "symmetry": "Au (∥ b)", "relative_intensity": 4, "raman_active": false, "kinetic_energy": "F 66%, Pt 25%"}, {"frequency_cm-1": 199, "symmetry": "Bu (⊥ b)", "relative_intensity": 7, "raman_active": false, "kinetic_energy": "F 40%, Pt 35%, Ge 25%"}, {"frequency_cm-1": 204, "symmetry": "Bg", "relative_intensity": null, "raman_active": true, "kinetic_energy": "F 100%", "motion": "turns GeF₆ groups"}, {"frequency_cm-1": 229, "symmetry": "Bu (⊥ b)", "relative_intensity": 6, "raman_active": false, "kinetic_energy": "F 86%", "motion": "bends GeF₆ groups"}, {"frequency_cm-1": 244, "symmetry": "Au (∥ b)", "relative_intensity": 0, "raman_active": false, "kinetic_energy": "F 88%", "motion": "bends GeF₆ groups"}, {"frequency_cm-1": 278, "symmetry": "Au (∥ b)", "relative_intensity": 60, "raman_active": false, "kinetic_energy": "F 51%, Ge 49%", "motion": "bends GeF₆ groups"}, {"frequency_cm-1": 279, "symmetry": "Ag", "relative_intensity": null, "raman_active": true, "kinetic_energy": "F 100%", "motion": "bends GeF₆ groups"}, {"frequency_cm-1": 285, "symmetry": "Bu (⊥ b)", "relative_intensity": 40, "raman_active": false, "kinetic_energy": "F 55%, Ge 45%", "motion": "bends GeF₆ groups"}, {"frequency_cm-1": 368, "symmetry": "Bg", "relative_intensity": null, "raman_active": true, "kinetic_energy": "F 100%", "motion": "bends GeF₆ groups"}, {"frequency_cm-1": 384, "symmetry": "Ag", "relative_intensity": null, "raman_active": true, "kinetic_energy": "F 100%", "motion": "bends GeF₆ groups"}, {"frequency_cm-1": 423, "symmetry": "Au (∥ b)", "relative_intensity": 2, "raman_active": false, "kinetic_energy": "F 75%, Ge 17%", "motion": "bends GeF₆ groups"}, {"frequency_cm-1": 455, "symmetry": "Bu (⊥ b)", "relative_intensity": 21, "raman_active": false, "kinetic_energy": "F 70%, Ge 22%"}, {"frequency_cm-1": 538, "symmetry": "Bg", "relative_intensity": null, "raman_active": true, "kinetic_energy": "F 100%", "motion": "stretches Ge–F antisymmetrically"}, {"frequency_cm-1": 541, "symmetry": "Au (∥ b)", "relative_intensity": 100, "raman_active": false, "kinetic_energy": "F 91%", "motion": "stretches Ge–F antisymmetrically"}, {"frequency_cm-1": 561, "symmetry": "Bu (⊥ b)", "relative_intensity": 73, "raman_active": false, "kinetic_energy": "F 92%", "motion": "stretches Pt–F"}, {"frequency_cm-1": 581, "symmetry": "Ag", "relative_intensity": null, "raman_active": true, "kinetic_energy": "F 100%", "motion": "stretches Ge–F antisymmetrically"}, {"frequency_cm-1": 672, "symmetry": "Ag", "relative_intensity": null, "raman_active": true, "kinetic_energy": "F 100%", "motion": "stretches Ge–F symmetrically"}, {"frequency_cm-1": 755, "symmetry": "Bu (⊥ b)", "relative_intensity": 33, "raman_active": false, "kinetic_energy": "F 70%, Ge 30%", "motion": "stretches Ge–F antisymmetrically"}]}, "ground_state": {"method": "r²SCAN+rVV10", "program": "dft", "energy_above_hull_meV_per_atom": 48, "magnetic_order": "none"}, "notes_on_the_results": {"notes": ["The Born charges, as means over directions and each element's atoms, are 1.89 for Pt, 3.97 for Ge and −0.98 for F. A line's dipole needn't follow from the mean Born charges, since their principal values run from 0.55 to 2.57 for Pt, from 2.75 to 4.79 for Ge and from −2.08 to −0.45 for F.", "The remaining notes are on the crystal's structure and ground state.", "The crystal's relaxation began in space group P-1 with 8 atoms in the primitive cell, and ended within 0.03 Å of the higher symmetry of space group C2/m."]}, "run_times": {"this_property": ["r²SCAN+rVV10 finite-difference Γ-point phonons with their ground state (8 atoms, 144 k-points): 62 s on 16 vCPUs (Intel Xeon).", "r²SCAN DFPT permittivity and Born charges with their ground state (8 atoms, 144 k-points, further k-points of its own for the field's response): 11 s on 16 vCPUs (Intel Xeon).", "Together these used 19 vCPU-minutes."]}}